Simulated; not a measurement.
{"formula": "BaCaCdSb2", "space_group": "Cmc2_1", "property": "electric field gradients and quadrupole couplings", "method": {"name": "r²SCAN+rVV10", "program": "dft", "known_error": "In our tests on 74 crystals, 83 quadrupole couplings of various elements lay typically 10% from the measured ones, and within 25% four times in five, though small ones can be far off."}, "notes": ["The gradients are for atoms at rest. Vzz is the tensor's principal value of largest size. A coupling is the size of eQVzz/h, for the isotope's tabulated quadrupole moment Q (Stone, IAEA, INDC(NDS)-0833, 2021). A site's number counts its element's sites in the structure's order.", "Spin–orbit coupling is left out, which can move the gradients at and beside Sb. In our tests it moved some heavy elements' by next to nothing, and Bi's in Bi₂Se₃ by over half.", "The remaining notes are on the crystal's structure and ground state.", "Without spin–orbit coupling, a narrow gap in r²SCAN+rVV10 of a compound of Sb, Te, Hg or Tl can be too wide as well as too narrow.", "With spin–orbit coupling a gap in r²SCAN+rVV10 is usually too narrow, so it needn't be nearer the real one than the gap without."], "values": {"sites": {"Ba": {"Vzz_1e21_V_per_m2": 2.87, "asymmetry": 0.73, "isotope": "137Ba", "quadrupole_coupling_size_MHz": 16.4, "highest_NQR_line_MHz": 8.91}, "Ca": {"Vzz_1e21_V_per_m2": 1.24, "asymmetry": 0.06, "isotope": "43Ca", "quadrupole_coupling_size_MHz": 1.22, "highest_NQR_line_MHz": 0.261}, "Cd": {"Vzz_1e21_V_per_m2": 5.07, "asymmetry": 0.6}, "Sb1": {"Vzz_1e21_V_per_m2": -17.6, "asymmetry": 0.3, "Vzz_axis": "at 85° to its shortest bond (to Cd)", "isotope": "121Sb", "quadrupole_coupling_size_MHz": 231, "highest_NQR_line_MHz": 68.2}, "Sb2": {"Vzz_1e21_V_per_m2": 15.8, "asymmetry": 0.59, "Vzz_axis": "at 33° to its shortest bond (to Cd)", "isotope": "121Sb", "quadrupole_coupling_size_MHz": 207, "highest_NQR_line_MHz": 58.6}}}, "structure": {"cell": {"a": 4.733, "b": 18.704, "c": 7.415}, "sites": [["Ba", "4a", 0, 0.1978, 0], ["Ca", "4a", 0, 0.0206, 0.3007], ["Cd", "4a", 0, 0.406, 0.132], ["Sb", "4a", 0, 0.1663, 0.5169], ["Sb", "4a", 0, 0.4413, 0.5195]], "relaxed_in": "r²SCAN+rVV10", "starting_structure": "a calculated one from the Open Quantum Materials Database"}, "ground_state": {"method": "r²SCAN+rVV10", "program": "dft", "energy_above_hull_meV_per_atom": 0, "magnetic_order": "none"}, "notes_on_the_results": {"notes": ["By Löwdin's projections, Sb1's p orbital along the axis of Vzz holds 1.48 electrons, and the two across it 1.38 each on average; Sb2's p orbital along the axis of Vzz holds 1.37 electrons, and the two across it 1.45 each on average. These counts move charge from anions to cations, so they compare only between sites with like neighbours, and to about 0.03 electron. In our tests an imbalance of under 0.2 electron followed the gradient poorly."]}, "run_times": {"this_property": ["r²SCAN+rVV10 single point with electric field gradients (10 atoms, 144 k-points): 40 s on 4 vCPUs (AMD EPYC).", "r²SCAN+rVV10 single point (10 atoms, 144 k-points): 50 s on 4 vCPUs (AMD EPYC).", "Together these used 6.0 vCPU-minutes."]}}